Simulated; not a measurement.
{"subject": "A step of wet etching: the Si–N bond of Si(OH)₂–NH in the ring Si(OH)₂NH(SiH₂NH), attacked in water by H₃O⁺ (hydrolysis), with 3 further water molecules", "context": "The cluster is a free molecule that stands for one site of silicon nitride, with no lattice to hold it. The etchant is met in acid baths. Clusters and etchants are crossed systematically, so this needn't be a workable etch, and one step's rate isn't a film's etch rate.", "cluster_smiles": "O[Si:1]1(O)N[SiH2][NH:2]1", "etchant_smiles": "[OH3+:3]", "numbered_atoms": "1 is the centre, 2 leaves it, and 3 or an atom like it attacks. Protons on N, O, S and halogens are free to move, so the names are of the starting forms.", "total_charge": 1, "method": {"search": "A learned potential (OrbMol-v2), with a correction for the solvent that we fitted to DFT, searched at random for the complexes, intermediates and saddles, with protons passing directly or by way of the other molecules. It kept only paths on which the named etchant breaks the named bond, though a water may bind the centre too, and which leave the cluster's other bonds whole. So an attack by another of the molecules, on another bond or on a capping group may be faster. Most of that search ran on a quicker network that we taught to copy the potential, which then refined the lowest. All structures are closed shells, so no path by way of radicals, or of the solid's own electrons and holes, was searched.", "structures_and_vibrations": "B3LYP-D4 in PySCF, in a C-PCM continuum of water with SMD's radii (but at least 2 Å for metals), then converged the lowest candidates, followed each saddle downhill to both its ends by relaxations in short steps, and gave the vibrations, by differences of its forces. Its basis is def2-SVP on H to F, and def2-TZVP on heavier atoms without the main groups' f functions, with diffuse functions on N, chalcogens and halogens. Every structure, vibration and energy here is from DFT or beyond. ", "energies": "Final energies are single points by PySCF, in the def2-TZVPD basis with density fitting, in SMD's continuum of water at 25 °C, with SMD18's radii for Br and I and at least 2 Å for each metal. Elements past Kr have def2's scalar-relativistic core potentials, and there is no other relativity, no spin–orbit coupling and no counterpoise correction. The second continuum is C-PCM, with 1.2 times the van der Waals radii (1.32 Å for H, and at least 2.4 Å for metals) and no surface tensions. The values in a vacuum are on the same structures. There most ions with two or more negative charges don't bind their last electrons, which only the basis holds in. CCSD(T) is a composite estimate of its basis limit in a vacuum, with ωB97M-V's solvation energy added: Hartree–Fock in quadruple zeta, MP2's correlation extrapolated from triple and quadruple zeta (both by PySCF), and Psi4's DLPNO-CCSD(T) less its local MP2 in triple zeta, with its normal cut-offs, but for a tight one on pairs and looser ones on triples. The bases are jun-cc-pV(n+d)Z for H, B to F and Al to Cl, cc-pwCVnZ for the d block, and aug-cc-pwCVnZ less its highest diffuse shell for the heavier p block, with core potentials from Cu on. The d block's outer cores and the heavier p block's d shells are correlated, and other cores are frozen. On 14 small reactions of ours, the local approximation was 0.014 eV (0.6% of their mean size) from canonical CCSD(T) on average, and at most 0.04 eV (3%), and bound every complex a little too weakly.", "charges_and_bond_orders": "Charges, Wiberg's bond orders (both in intrinsic atomic orbitals) and frontier levels are ωB97M-V's in SMD. Atoms are numbered by their lines in that point's own structure, and angles are in degrees.", "free_energies": "A free energy adds to each method's energy the zero-point and thermal terms of a rigid rotor and harmonic oscillator, with Grimme's free-rotor entropy for soft modes, at 1 mol/L. Each state is the lowest arrangement that was found for it, with no symmetry number or entropy of conformers, so values are for one bond. Changes of conformer and of hydrogen bonds, the moves of protons away from an intermediate's centre or within the reactants' and products' complexes, and a metal's uptake of water are all taken to be fast.", "barriers_and_rates": "The barrier is the largest rise in free energy along the path, from the separate reactants, their complex, or any intermediate that is reached before that rise's top. B3LYP-D4, with estimated thermal terms, judges which minima off the path are so reached. But where such a minimum seemed deep enough to raise the barrier, and its way in lay within about 30 kJ/mol of that top, ωB97M-V at 25 °C settles it for all methods. Every method's barrier is along the path that is lowest by ωB97M-V, which needn't be its own lowest. Rates are Eyring's, with no tunnelling or recrossing. The continuum is that of pure water at 25 °C at every temperature, which is a rough stand-in for a hot or concentrated bath, and its own entropy is counted in the energy. Bringing molecules together costs a gas's entropy here, so a barrier from the separate reactants probably grows too fast with temperature, by roughly 15 kJ/mol in 100 K, and these rates give no reliable activation energy."}, "known_errors": "These calculations missed their check against measurements, in every method. On 31 measured rates of molecules in water, ωB97M-V's barriers are 13 kJ/mol (17%) off on average, which is over a hundredfold in rate. It orders 49 of 53 clearly different pairs of molecules' rates rightly, but its differences are about as far off as the measured ones are large. Against 19 etch rates of Si, Ge and their compounds, each taken as one site's barrier, it's 27 kJ/mol (30%) off, and orders only 16 of 21 clear pairs rightly, so it doesn't predict selectivities. Its 22 activation energies are 30 kJ/mol (51%) too low on average. No molecule tested an oxidation, fluoride's attack on Si, or any bond of Si or Ge but Si–O, and nothing tested HfO₂, ZrO₂, a low-k film or any III–V compound but AlN. For Si–N bonds, ωB97M-V's barriers are 38 kJ/mol (40%) too low on average against six etch rates of silicon nitride, and they wrongly make it faster than silica in dilute HF. Water's own path also runs in such a bath, so a barrier above water's doesn't mean that this etchant slows the step. In our own tests, three new searches in place of the one, with an earlier and less thorough way of following them up, moved 102 barriers by 4 kJ/mol (6%) on average, 13 of them by over 10, and by at most 26. Converging and vibrating the structures again in a triple-zeta basis on every atom moved 21 smaller cases' barriers by 1.2 kJ/mol (1.4%) on average, and by at most 4. The forces leave out the grid's response. Adding it, on a finer grid, moved 34 structures' free energies by 0.3 kJ/mol on average (0.4% of a typical barrier), and by at most 3.", "separate_reactants": {"about": "The zero of every level is the cluster alone at 1 mol/L, and the etchant together with its waters at 1 mol/L, each in the continuum.", "cluster": {"centre": "Si2", "centre's_charge": 1.85, "centre's_neighbours": [{"atoms": "Si2–N6", "group": "NH(Si), which leaves", "length_ang": 1.721, "bond_order": 0.76, "charge": -1.22, "hydrogen_bonds_accepted": 0}, {"atoms": "Si2–O1", "group": "OH", "length_ang": 1.648, "bond_order": 0.75, "charge": -0.91, "hydrogen_bonds_accepted": 0, "angle_from_the_leaving_atom": 118}, {"atoms": "Si2–O3", "group": "OH", "length_ang": 1.643, "bond_order": 0.74, "charge": -0.91, "hydrogen_bonds_accepted": 0, "angle_from_the_leaving_atom": 116}, {"atoms": "Si2–N4", "group": "NH(Si)", "length_ang": 1.721, "bond_order": 0.76, "charge": -1.22, "hydrogen_bonds_accepted": 0, "angle_from_the_leaving_atom": 87}], "highest_filled_eV": -9.47, "lowest_empty_eV": 0.743}, "etchant_with_its_waters": {"molecules": "H₃O⁺ + 3 H₂O", "highest_filled_eV": -12.24, "imaginary_modes_counted_as_real_per_cm": ["30i"]}}, "mechanism": "associative: the centre takes a new group, and the bond breaks afterwards", "lowest_path_found": [{"point": "the reactants' complex", "molecules": "Si₂H₇N₂O₂⁺ + 4 H₂O", "free_energy_at_25_C_kJ_per_mol": {"ωB97M-V": 0.5, "PBE0-D3(BJ)": -4.7, "r²SCAN-D4": -3.2, "LC-ωPBE-D3(BJ)": 1.8, "CCSD(T)": 0.5, "ωB97M-V in C-PCM": -9.1}, "energy_without_thermal_terms_by_ωB97M-V_kJ_per_mol": -71.5, "centre": "Si2", "centre's_charge": 1.88, "centre's_neighbours": [{"atoms": "Si2–N6", "group": "NH₂(Si), which leaves", "length_ang": 1.857, "bond_order": 0.52, "charge": -0.98, "hydrogen_bonds_accepted": 0}, {"atoms": "Si2–O1", "group": "OH", "length_ang": 1.611, "bond_order": 0.83, "charge": -0.92, "hydrogen_bonds_accepted": 0, "angle_from_the_leaving_atom": 110}, {"atoms": "Si2–O3", "group": "OH", "length_ang": 1.608, "bond_order": 0.84, "charge": -0.92, "hydrogen_bonds_accepted": 0, "angle_from_the_leaving_atom": 110}, {"atoms": "Si2–N4", "group": "NH(Si)", "length_ang": 1.705, "bond_order": 0.8, "charge": -1.19, "hydrogen_bonds_accepted": 0, "angle_from_the_leaving_atom": 86}]}, {"point": "saddle 1", "what": "Between the two ends of its descents, Si2–O7 forms.", "unstable_mode_per_cm": "33i", "that_mode_mostly_changes": ["Si2–O7"], "free_energy_at_25_C_kJ_per_mol": {"ωB97M-V": 5.6, "PBE0-D3(BJ)": 9.0, "r²SCAN-D4": 8.0, "LC-ωPBE-D3(BJ)": 8.9, "CCSD(T)": 6.2, "ωB97M-V in C-PCM": -0.3}, "energy_without_thermal_terms_by_ωB97M-V_kJ_per_mol": -58.1, "centre": "Si2", "centre's_charge": 1.85, "centre's_neighbours": [{"atoms": "Si2–N6", "group": "NH(Si), which leaves", "length_ang": 1.715, "bond_order": 0.79, "charge": -1.19, "hydrogen_bonds_accepted": 0}, {"atoms": "Si2–O1", "group": "OH", "length_ang": 1.615, "bond_order": 0.81, "charge": -0.92, "hydrogen_bonds_accepted": 0, "angle_from_the_leaving_atom": 122}, {"atoms": "Si2–O3", "group": "OH", "length_ang": 1.616, "bond_order": 0.81, "charge": -0.91, "hydrogen_bonds_accepted": 0, "angle_from_the_leaving_atom": 123}, {"atoms": "Si2–N4", "group": "NH₂(Si)", "length_ang": 1.901, "bond_order": 0.49, "charge": -0.97, "hydrogen_bonds_accepted": 0, "angle_from_the_leaving_atom": 84}, {"atoms": "Si2–O7", "group": "OH₂", "length_ang": 2.551, "bond_order": 0.12, "charge": -0.75, "hydrogen_bonds_accepted": 0, "angle_from_the_leaving_atom": 82}]}, {"point": "intermediate 1", "what": "an adduct", "molecules": "Si₂H₉N₂O₃⁺ + 3 H₂O", "free_energy_at_25_C_kJ_per_mol": {"ωB97M-V": -29.9, "PBE0-D3(BJ)": -29.5, "r²SCAN-D4": -34.3, "LC-ωPBE-D3(BJ)": -29.4, "CCSD(T)": -29.0, "ωB97M-V in C-PCM": -33.6}, "energy_without_thermal_terms_by_ωB97M-V_kJ_per_mol": -104.1, "note": "It's the same molecule as intermediate 2, but for its conformer and any protons away from the centre, with a like group named as the one that leaves. So no saddle need be crossed between them.", "centre": "Si2", "centre's_charge": 1.83, "centre's_neighbours": [{"atoms": "Si2–N6", "group": "NH(Si), which leaves", "length_ang": 1.725, "bond_order": 0.78, "charge": -1.19, "hydrogen_bonds_accepted": 0}, {"atoms": "Si2–O1", "group": "OH₂", "length_ang": 1.784, "bond_order": 0.49, "charge": -0.72, "hydrogen_bonds_accepted": 0, "angle_from_the_leaving_atom": 94}, {"atoms": "Si2–O3", "group": "OH", "length_ang": 1.65, "bond_order": 0.74, "charge": -0.91, "hydrogen_bonds_accepted": 0, "angle_from_the_leaving_atom": 123}, {"atoms": "Si2–N4", "group": "NH₂(Si)", "length_ang": 2.152, "bond_order": 0.34, "charge": -0.96, "hydrogen_bonds_accepted": 0, "angle_from_the_leaving_atom": 78}, {"atoms": "Si2–O8", "group": "OH", "length_ang": 1.666, "bond_order": 0.7, "charge": -0.88, "hydrogen_bonds_accepted": 1, "angle_from_the_leaving_atom": 121}]}, {"point": "intermediate 2", "what": "an adduct", "molecules": "Si₂H₉N₂O₃⁺ + 3 H₂O", "free_energy_at_25_C_kJ_per_mol": {"ωB97M-V": -29.7, "PBE0-D3(BJ)": -26.2, "r²SCAN-D4": -31.9, "LC-ωPBE-D3(BJ)": -26.1, "CCSD(T)": -28.9, "ωB97M-V in C-PCM": -32.1}, "energy_without_thermal_terms_by_ωB97M-V_kJ_per_mol": -110.7, "note": "It's the same molecule as intermediate 1, but for its conformer and any protons away from the centre, with a like group named as the one that leaves. So no saddle need be crossed between them.", "centre": "Si2", "centre's_charge": 1.82, "centre's_neighbours": [{"atoms": "Si2–N6", "group": "NH₂(Si), which leaves", "length_ang": 2.063, "bond_order": 0.38, "charge": -0.96, "hydrogen_bonds_accepted": 0}, {"atoms": "Si2–O1", "group": "OH", "length_ang": 1.649, "bond_order": 0.75, "charge": -0.93, "hydrogen_bonds_accepted": 0, "angle_from_the_leaving_atom": 89}, {"atoms": "Si2–O3", "group": "OH", "length_ang": 1.656, "bond_order": 0.73, "charge": -0.91, "hydrogen_bonds_accepted": 0, "angle_from_the_leaving_atom": 95}, {"atoms": "Si2–N4", "group": "NH(Si)", "length_ang": 1.733, "bond_order": 0.75, "charge": -1.2, "hydrogen_bonds_accepted": 0, "angle_from_the_leaving_atom": 79}, {"atoms": "Si2–O10", "group": "OH₂", "length_ang": 1.837, "bond_order": 0.45, "charge": -0.71, "hydrogen_bonds_accepted": 0, "angle_from_the_leaving_atom": 171}]}, {"point": "saddle 2", "what": "Between the two ends of its descents, Si2–N6 breaks and H22 moves from O9 to O10.", "unstable_mode_per_cm": "117i", "that_mode_mostly_changes": ["Si2–N6"], "free_energy_at_25_C_kJ_per_mol": {"ωB97M-V": -30.4, "PBE0-D3(BJ)": -30.3, "r²SCAN-D4": -35.9, "LC-ωPBE-D3(BJ)": -29.5, "CCSD(T)": -27.4, "ωB97M-V in C-PCM": -34.6}, "energy_without_thermal_terms_by_ωB97M-V_kJ_per_mol": -101.9, "note": "By ωB97M-V, with the thermal terms, it lies under a neighbouring minimum, and so is no barrier from that side.", "centre": "Si2", "centre's_charge": 1.85, "centre's_neighbours": [{"atoms": "Si2–N6", "group": "NH₂(Si), which leaves", "length_ang": 2.349, "bond_order": 0.24, "charge": -0.99, "hydrogen_bonds_accepted": 0}, {"atoms": "Si2–O1", "group": "OH", "length_ang": 1.658, "bond_order": 0.71, "charge": -0.88, "hydrogen_bonds_accepted": 1, "angle_from_the_leaving_atom": 89}, {"atoms": "Si2–O3", "group": "OH", "length_ang": 1.642, "bond_order": 0.76, "charge": -0.9, "hydrogen_bonds_accepted": 0, "angle_from_the_leaving_atom": 90}, {"atoms": "Si2–N4", "group": "NH(Si)", "length_ang": 1.714, "bond_order": 0.79, "charge": -1.2, "hydrogen_bonds_accepted": 0, "angle_from_the_leaving_atom": 74}, {"atoms": "Si2–O9", "group": "OH₂", "length_ang": 1.749, "bond_order": 0.53, "charge": -0.73, "hydrogen_bonds_accepted": 0, "angle_from_the_leaving_atom": 172}], "other_changing_bonds": [{"atoms": "O9–H22", "length_ang": 1.047, "bond_order": 0.61}, {"atoms": "O10–H22", "length_ang": 1.47, "bond_order": 0.22}]}, {"point": "the products' complex", "molecules": "Si₂H₉N₂O₃⁺ + 3 H₂O", "free_energy_at_25_C_kJ_per_mol": {"ωB97M-V": -111.0, "PBE0-D3(BJ)": -109.5, "r²SCAN-D4": -114.8, "LC-ωPBE-D3(BJ)": -107.5, "CCSD(T)": -111.8, "ωB97M-V in C-PCM": -120.1}, "energy_without_thermal_terms_by_ωB97M-V_kJ_per_mol": -190.7, "centre": "Si2", "centre's_charge": 1.91, "centre's_neighbours": [{"atoms": "Si2–N6", "group": "NH₃(Si), which leaves", "length_ang": 3.962, "bond_order": 0, "charge": -0.8, "hydrogen_bonds_accepted": 0}, {"atoms": "Si2–O1", "group": "OH", "length_ang": 1.628, "bond_order": 0.78, "charge": -0.93, "hydrogen_bonds_accepted": 0}, {"atoms": "Si2–O3", "group": "OH", "length_ang": 1.637, "bond_order": 0.77, "charge": -0.91, "hydrogen_bonds_accepted": 0}, {"atoms": "Si2–N4", "group": "NH(Si)", "length_ang": 1.718, "bond_order": 0.74, "charge": -1.2, "hydrogen_bonds_accepted": 0}, {"atoms": "Si2–O10", "group": "OH", "length_ang": 1.652, "bond_order": 0.71, "charge": -0.89, "hydrogen_bonds_accepted": 1}]}], "barrier": {"at_25_C_kJ_per_mol": {"ωB97M-V": 5.6, "PBE0-D3(BJ)": 13.7, "r²SCAN-D4": 11.2, "LC-ωPBE-D3(BJ)": 8.9, "CCSD(T)": 6.2, "ωB97M-V in C-PCM": 8.8}, "range_over_the_methods_kJ_per_mol": 8.1, "by_ωB97M-V_it_runs": "from the separate reactants to saddle 1", "its_parts_by_ωB97M-V_kJ_per_mol": {"energy_in_a_vacuum": -88.4, "the_continuum": 30.3, "zero_point_energy": 11.7, "thermal_enthalpy": 0.0, "minus_T_times_entropy": 52.0}, "the_same_rise_by_the_structures'_B3LYP-D4_kJ_per_mol": 3.3}, "rates": [{"celsius": 25, "barrier_by_ωB97M-V_kJ_per_mol": 5.6, "log10_of_the_rate_per_second_with_1_mol_per_L_of_etchant": {"ωB97M-V": 11.8, "PBE0-D3(BJ)": 10.4, "r²SCAN-D4": 10.8, "LC-ωPBE-D3(BJ)": 11.2, "CCSD(T)": 11.7, "ωB97M-V in C-PCM": 11.3}, "log10_of_the_dilute_rate_constant_from_the_separate_reactants_by_ωB97M-V_L_per_mol_s": "so high that the reactants' meeting would limit it"}, {"celsius": 80, "barrier_by_ωB97M-V_kJ_per_mol": 15.1, "log10_of_the_rate_per_second_with_1_mol_per_L_of_etchant": {"ωB97M-V": 10.6, "PBE0-D3(BJ)": 10.1, "r²SCAN-D4": 10.3, "LC-ωPBE-D3(BJ)": 10.1, "CCSD(T)": 10.5, "ωB97M-V in C-PCM": 11.5}}, {"celsius": 160, "barrier_by_ωB97M-V_kJ_per_mol": 28.7, "log10_of_the_rate_per_second_with_1_mol_per_L_of_etchant": {"ωB97M-V": 9.5, "PBE0-D3(BJ)": 9.1, "r²SCAN-D4": 9.2, "LC-ωPBE-D3(BJ)": 9.1, "CCSD(T)": 9.4, "ωB97M-V in C-PCM": 10.2}}], "another_path": {"mechanism": "associative: the centre takes a new group, and the bond breaks afterwards", "points": ["the reactants' complex", {"point": "saddle 3", "what": "Between the two ends of its descents, Si2–O8 forms.", "unstable_mode_per_cm": "29i", "that_mode_mostly_changes": ["Si2–O8"], "free_energy_at_25_C_kJ_per_mol": {"ωB97M-V": 10.6, "PBE0-D3(BJ)": 9.6, "r²SCAN-D4": 8.4, "LC-ωPBE-D3(BJ)": 13.5, "CCSD(T)": 11.2, "ωB97M-V in C-PCM": 4.5}, "energy_without_thermal_terms_by_ωB97M-V_kJ_per_mol": -63.0, "centre": "Si2", "centre's_charge": 1.87, "centre's_neighbours": [{"atoms": "Si2–N6", "group": "NH₂(Si), which leaves", "length_ang": 1.868, "bond_order": 0.52, "charge": -0.96, "hydrogen_bonds_accepted": 0}, {"atoms": "Si2–O1", "group": "OH", "length_ang": 1.607, "bond_order": 0.84, "charge": -0.92, "hydrogen_bonds_accepted": 0, "angle_from_the_leaving_atom": 108}, {"atoms": "Si2–O3", "group": "OH", "length_ang": 1.609, "bond_order": 0.83, "charge": -0.91, "hydrogen_bonds_accepted": 0, "angle_from_the_leaving_atom": 110}, {"atoms": "Si2–N4", "group": "NH(Si)", "length_ang": 1.706, "bond_order": 0.79, "charge": -1.19, "hydrogen_bonds_accepted": 0, "angle_from_the_leaving_atom": 85}, {"atoms": "Si2–O8", "group": "OH₂", "length_ang": 3.284, "bond_order": 0, "charge": -0.83, "hydrogen_bonds_accepted": 0, "angle_from_the_leaving_atom": 164}]}, "intermediate 2", "saddle 2", "the products' complex"], "barrier_at_25_C_kJ_per_mol": {"ωB97M-V": 10.6, "PBE0-D3(BJ)": 14.3, "r²SCAN-D4": 11.7, "LC-ωPBE-D3(BJ)": 13.5, "CCSD(T)": 11.2, "ωB97M-V in C-PCM": 13.6}}, "net_reaction": {"about": "That bond's reaction with the neutral reagent, between separate molecules in the continuum with no explicit water, each at 1 mol/L but for water, which is pure. Against eight measured equilibria, ωB97M-V's net reactions are 28 kJ/mol (109%) too favourable for the four in which HF replaces a borate's OH, and 6 (47%) off on average for the rest.", "smiles": "O + O[Si]1(O)N[SiH2]N1 >> N[SiH2]N[Si](O)(O)O", "free_energy_at_25_C_kJ_per_mol": {"ωB97M-V": -90.6, "PBE0-D3(BJ)": -90.3, "r²SCAN-D4": -98.2, "LC-ωPBE-D3(BJ)": -87.8, "CCSD(T)": -89.7, "ωB97M-V in C-PCM": -92.8}, "energy_without_thermal_terms_by_ωB97M-V_kJ_per_mol": -129.6}, "other_saddles_or_held_points": {"about": "These are the structures' own B3LYP-D4 energies, with no thermal terms, above the reactants' complex. None is on the paths above.", "list": [{"between": ["the products' complex", "an adduct"], "is_a_saddle": true, "energy_kJ_per_mol": -11.2, "changing_bonds_ang": ["Si–N 2.15", "O–H 1.22", "O–H 1.20"]}, {"between": ["intermediate 2", "an adduct"], "is_a_saddle": true, "energy_kJ_per_mol": -9.1, "changing_bonds_ang": ["O–H 1.20", "O–H 1.21"]}, {"between": ["intermediate 1", "a side reaction's product"], "is_a_saddle": true, "energy_kJ_per_mol": 30.3, "changing_bonds_ang": ["Si–O 2.02", "Si–O 3.79"]}, {"between": ["the reactants' complex", "the products' complex"], "is_a_saddle": true, "energy_kJ_per_mol": 31.0, "changing_bonds_ang": ["Si–N 1.88", "Si–O 2.30"]}]}, "starts_in_the_search": 9294, "doubts": ["Some of these results are doubtful; see the notes after them."], "series": ["Si(OH)₂ in a ring of NH and SiH₂, in which what changes is the ring's size", "Si(OH)₂–NH in the ring Si(OH)₂NH(SiH₂NH) with each etchant"], "structures_ang": {"the separate cluster": ["O -1.851 0.786 0.916", "Si -0.791 0.065 -0.119", "O -1.763 -0.429 -1.348", "N 0.613 0.949 -0.576", "Si 1.703 -0.252 0.051", "N 0.274 -1.128 0.515", "H -1.491 1.160 1.735", "H -2.710 -0.231 -1.303", "H 0.756 1.840 -1.038", "H 2.563 -0.924 -0.955", "H 2.570 0.195 1.168", "H 0.127 -2.030 0.954"], "the reactants' complex": ["O 0.129 1.558 0.312", "Si 1.060 0.846 -0.793", "O 0.434 0.792 -2.273", "N 2.721 1.214 -0.685", "Si 3.292 -0.318 -0.145", "N 1.535 -0.858 -0.228", "O -2.481 1.135 0.171", "O -2.172 1.036 -2.549", "O 0.196 -1.468 2.207", "O -2.406 -1.331 1.226", "H -0.869 1.472 0.279", "H -0.560 0.875 -2.421", "H 3.221 2.082 -0.862", "H 4.112 -1.103 -1.085", "H 3.784 -0.403 1.241", "H 1.101 -1.138 0.684", "H -3.095 1.721 0.639", "H -2.553 0.239 0.604", "H 1.336 -1.616 -0.894", "H -2.588 0.242 -2.920", "H -2.446 1.056 -1.600", "H 0.362 -0.788 2.881", "H 0.435 -2.306 2.635", "H -3.033 -1.528 1.938", "H -1.513 -1.413 1.636"], "saddle 1": ["O 0.540 -0.461 2.177", "Si -0.116 -0.298 0.710", "O -0.667 -1.734 0.215", "N 1.328 0.137 -0.448", "Si 0.512 1.707 -0.875", "N -0.765 1.188 0.151", "O -2.288 -0.324 2.047", "O -1.417 -1.939 -2.374", "O 1.340 -1.615 -2.691", "O 1.743 1.743 3.078", "H 0.983 0.338 2.573", "H -0.998 -1.828 -0.714", "H 2.248 0.205 0.004", "H 0.226 1.772 -2.321", "H 1.317 2.858 -0.425", "H -1.647 1.629 0.394", "H -3.082 -0.331 1.490", "H -2.398 0.456 2.614", "H -1.988 -1.223 -2.697", "H 1.435 -0.519 -1.259", "H -1.851 -2.761 -2.655", "H 0.368 -1.757 -2.725", "H 1.559 -1.163 -3.519", "H 2.472 1.581 3.697", "H 1.144 2.341 3.554"], "intermediate 1": ["O -1.046 0.316 -0.819", "Si 0.075 -0.699 0.128", "O -1.173 -1.274 1.041", "N 1.477 -2.074 1.007", "Si 1.827 -2.663 -0.645", "N 0.701 -1.526 -1.250", "O -2.670 1.848 0.408", "O 0.875 0.611 0.776", "O -0.074 1.602 -2.842", "O -0.681 2.527 2.107", "H -0.677 0.841 -1.606", "H -0.968 -1.797 1.828", "H 1.066 -2.762 1.646", "H 1.467 -4.088 -0.800", "H 3.244 -2.443 -1.005", "H 0.391 -1.370 -2.206", "H -1.739 0.903 -0.327", "H -2.056 2.189 1.111", "H -3.370 1.370 0.878", "H 1.636 0.448 1.351", "H 2.270 -1.659 1.509", "H -0.752 2.064 -3.361", "H 0.546 2.298 -2.566", "H -0.050 1.921 1.656", "H -0.316 3.416 1.979"], "intermediate 2": ["O -1.344 0.350 -0.119", "Si 0.188 0.960 -0.091", "O 0.693 1.622 1.341", "N 1.103 1.096 -1.557", "Si 0.512 2.526 -2.282", "N -0.543 2.737 -0.843", "O 0.385 -2.597 -1.130", "O -1.643 -2.293 0.692", "O 0.251 -1.670 2.668", "O 1.033 -0.602 0.378", "H -1.487 -0.586 0.152", "H 0.350 2.492 1.584", "H 1.810 0.441 -1.879", "H -0.291 2.374 -3.514", "H 1.464 3.648 -2.420", "H -0.359 3.576 -0.282", "H -0.426 -2.757 -0.594", "H 0.924 -3.398 -1.035", "H -1.554 2.710 -1.008", "H -1.133 -2.249 1.529", "H -2.503 -2.681 0.914", "H 0.003 -1.046 3.370", "H 0.849 -2.309 3.090", "H 0.825 -0.955 1.294", "H 0.894 -1.387 -0.257"], "saddle 2": ["O -0.781 0.913 0.733", "Si -0.105 -0.577 0.468", "O 0.297 -1.409 1.825", "N -0.339 -1.342 -1.048", "Si -1.907 -2.038 -1.092", "N -2.261 -1.506 0.555", "O -0.312 2.890 -1.196", "O 2.984 0.845 2.106", "O 1.522 -0.003 0.183", "O 1.930 1.519 -1.777", "H -1.698 0.953 1.043", "H -0.411 -1.800 2.356", "H 0.391 -1.392 -1.756", "H -1.930 -3.512 -1.219", "H -2.840 -1.428 -2.066", "H -2.385 -2.242 1.256", "H -1.024 2.869 -1.854", "H -0.579 2.240 -0.508", "H -3.039 -0.850 0.670", "H 3.094 0.180 2.806", "H 2.587 1.612 2.549", "H 1.722 0.592 -0.654", "H 2.088 0.327 0.972", "H 1.117 2.092 -1.721", "H 1.880 1.065 -2.633"], "the products' complex": ["O -1.152 2.200 -0.531", "Si -1.570 1.215 0.695", "O -2.642 2.122 1.535", "N -0.207 0.700 1.606", "Si 0.373 -0.849 2.017", "N 1.286 -1.528 0.573", "O -0.542 -1.506 -1.654", "O 0.607 0.934 -2.178", "O 2.775 0.600 -0.496", "O -2.231 -0.211 0.186", "H -0.506 1.832 -1.187", "H -2.977 1.785 2.379", "H 0.429 1.460 1.862", "H 1.389 -0.773 3.080", "H -0.693 -1.829 2.271", "H 1.986 -0.828 0.216", "H -0.859 -2.207 -2.244", "H 0.656 -1.718 -0.237", "H -1.321 -1.199 -1.142", "H 0.220 0.025 -2.188", "H 0.675 1.209 -3.105", "H 3.587 0.408 -0.989", "H 2.093 0.791 -1.182", "H 1.790 -2.400 0.782", "H -3.167 -0.232 -0.066"], "saddle 3": ["O -1.283 0.187 0.443", "Si -0.377 -1.134 0.315", "O 1.211 -0.893 0.417", "N -0.872 -2.320 -0.807", "Si -1.420 -3.531 0.281", "N -0.934 -2.350 1.618", "O -0.146 2.570 0.558", "O 0.884 0.222 -2.398", "O 2.129 1.329 1.450", "O 0.393 3.002 -2.069", "H -0.887 1.105 0.516", "H 1.590 -0.066 0.856", "H -1.702 -2.022 2.221", "H -0.618 -4.762 0.389", "H -2.869 -3.788 0.341", "H -0.194 -2.681 2.252", "H 0.017 2.846 -0.380", "H -0.621 3.300 0.983", "H 0.746 1.186 -2.284", "H -0.846 -2.306 -1.823", "H 1.435 -0.040 -1.643", "H 2.199 1.318 2.418", "H 1.363 1.917 1.247", "H -0.338 3.322 -2.623", "H 1.140 3.586 -2.278"]}, "notes_on_the_results": {"doubts": ["For saddle 3: the surface is so flat that the vibrations don't confirm it as a saddle."]}, "run_times": ["search by a learned potential (OrbMol-v2) plus a model of solvation (25 atoms): 875 s on 32 vCPUs (AMD EPYC).", "convergence of saddles, with the descents to their ends, by B3LYP-D4 in C-PCM water, in PySCF, 7 runs (25 atoms): 331 to 901 s each on 8 vCPUs (AMD EPYC, Intel Xeon).", "relaxation of the lowest candidates by B3LYP-D4 in C-PCM water, in PySCF, 4 runs (25 atoms): 146 to 275 s each on 8 vCPUs (AMD EPYC, Intel Xeon).", "vibrations by B3LYP-D4 in C-PCM water, in PySCF, 8 runs (15 to 25 atoms): 235 to 744 s each on 16 vCPUs (AMD EPYC, Intel Xeon).", "def2-TZVPD single points in PySCF, in four functionals in SMD water, and in ωB97M-V also in C-PCM and a vacuum, 14 runs (3 to 25 atoms): 18 to 1,110 s each on 4 vCPUs (AMD EPYC, Intel Xeon).", "search by a learned potential (OrbMol-v2) plus a model of solvation, 3 runs (12 to 15 atoms): 87 to 310 s each on 16 vCPUs (AMD EPYC).", "relaxation of the lowest candidates by B3LYP-D4 in C-PCM water, in PySCF, 4 runs (3 to 15 atoms): 17 to 323 s each on 4 vCPUs (AMD EPYC, Intel Xeon).", "vibrations by B3LYP-D4 in C-PCM water, in PySCF, 3 runs (3 to 13 atoms): 7 to 248 s each on 4 vCPUs (AMD EPYC, Intel Xeon).", "search by a learned potential (OrbMol-v2) plus a model of solvation (3 atoms): 10 s on 4 vCPUs (AMD EPYC)."]}